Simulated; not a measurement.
{"material": "amorphous Be₀.₉Ba₀.₁O₀.₈₆N₀.₁ on monolayer MoSe₂", "family": "amorphous insulators on monolayer channels", "design": {"channel": "MoSe2", "host": "Be", "guest": "Ba", "share": 0.1, "nitrogen": 0.1}, "what": "one periodic stack of amorphous Be₀.₉Ba₀.₁O₀.₈₆N₀.₁ and monolayer MoSe₂, with two interfaces", "formula": "Ba9Be79Mo12H8N8O80Se24", "method": "A stack is periodic, with one perfect trigonal prismatic sheet of 12 formula units between the two faces of a film of the insulator. The film was melted and quenched alone by the learned potential PET-MAD, with every mass set to 25 u, and four hydrogens on each face, which extra anions balance (two H₂O in an oxide). Restraints kept it within 21 Å, the anions apart, and each hydrogen on an anion near its face. That potential, with D3's dispersion, laid the sheet on the film and set the stack's height. Then r²SCAN+rVV10 relaxed its atoms for up to about eight steps at Γ, and r²SCAN at one other k-point lined up the sheet and the film's middle by the potentials at their atoms. The insulator's edges are medians over 6 cells of the glass alone, which PET-MAD quenched and r²SCAN relaxed. They are from PBE0 with 1/ε∞ of exact exchange, in one snapshot of PET-MAD's zero-point and 300 K vibrations. The sheet is cut from the 2H crystal, as r²SCAN+rVV10 relaxes that. Its edges are the free sheet's in HSE06, each moved as spin–orbit coupling moves r²SCAN's. The code is our DFT code, but for the crystal, the spin–orbit shifts and the glass's ε∞, which are VASP's.", "check_against_measurements": {"summary": "This method failed its check, against 20 barriers for holes by photoemission on MoS₂ and WS₂ of one or more layers. A change of insulator was 1.31 eV off (root mean square), where 0.5 was allowed and predicting no change gives 1.28. The values were 1.0 eV off, and the worst, one each of TiO₂ and ZnO, 2.5 eV. Three changes of channel on silica were 0.95 eV off, against 0.57. Six conduction edges by internal photoemission were from 0.4 eV too low to 1.4 eV too high. These figures are from before hydrogen was tethered to the anions in the melt. The channel's gap, which the barrier for electrons subtracts, is unchecked, as are the density, the permittivity and the bonds.", "properties": {}}, "caveats": ["The barriers rest on the dipoles of the film's faces, which the potential and the assumed amount of hydrogen set, and the standard errors leave that out. The potential feels no long-range field, and nothing keeps a film unpolarised. So a stack's barriers are for the film's middle, between faces whose own can differ by 2 eV. An insulator that is grown on a sheet may meet it quite differently, and its screening of the sheet's gap isn't included.", "A stack has a gap if r²SCAN gives it over 0.3 eV at its one k-point. The others are averaged in, and the mean is unsound if they are the majority.", "By our own rule, a cell is partly crystallised if its cations' strongest Bragg peak is over half a perfect crystal's. Glassy ones have 0.15 to 0.4 of it, and some lie between.", "The hybrid's gaps of these glasses can miss those of real films by about 2 eV either way. Silica's is 9.9 eV against a measured 8.9 (Afanas'ev and Stesmans, 2000).", "The quick quench leaves defects in some films, such as molecules of water, or silicon with under four anions."], "this_stack": {"electron_barrier_ev": 3.501, "hole_barrier_ev": 1.359, "r2scan_gap_at_one_k_point_ev": 0.759}, "mean_of_all_stacks": {"electron_barrier_ev": 3.432, "hole_barrier_ev": 1.429, "percent_with_a_gap": 93.75}, "partly_crystallised": false, "strongest_bragg_peak_of_the_cations": 0.117, "closest_pair_across_without_hydrogen": {"atoms": "Se–Be", "angstrom": 2.43}, "hydrogens_on_no_anion": 0, "oxygens_with_two_or_more_hydrogens": 0, "quench_ps": 14.7, "structure_from_learned_potential": {"lattice_angstrom": [[11.46, 0.0, 0.0], [-5.73, 9.924, 0.0], [0.0, 0.0, 25.379]], "sites_fractional": [["Mo", 0.1451, 0.6859, 0.0464], ["Se", 0.8116, 0.3527, 0.9815], ["Se", 0.8099, 0.3515, 0.1125], ["Mo", 0.3121, 0.0184, 0.0459], ["Se", 0.9775, 0.6854, 0.9816], ["Se", 0.979, 0.685, 0.1124], ["Mo", 0.1453, 0.1867, 0.0473], ["Se", 0.8101, 0.8505, 0.9828], ["Se", 0.8101, 0.8512, 0.1126], ["Mo", 0.3102, 0.5174, 0.0462], ["Se", 0.9782, 0.1884, 0.9836], ["Se", 0.9779, 0.1861, 0.1126], ["Mo", 0.4783, 0.8539, 0.0458], ["Se", 0.1435, 0.5182, 0.9811], ["Se", 0.1457, 0.5203, 0.1115], ["Mo", 0.4771, 0.3517, 0.0463], ["Se", 0.1412, 0.0176, 0.9823], ["Se", 0.1454, 0.0185, 0.1118], ["Mo", 0.644, 0.6845, 0.0466], ["Se", 0.3106, 0.351, 0.9809], ["Se", 0.3119, 0.3528, 0.1121], ["Mo", 0.8104, 0.0186, 0.0476], ["Se", 0.4778, 0.6847, 0.9812], ["Se", 0.4765, 0.6868, 0.1097], ["Mo", 0.6449, 0.1853, 0.0466], ["Se", 0.3113, 0.852, 0.9806], ["Se", 0.3122, 0.8531, 0.1111], ["Mo", 0.8125, 0.5187, 0.047], ["Se", 0.4787, 0.1857, 0.981], ["Se", 0.477, 0.185, 0.1109], ["Mo", 0.9766, 0.8501, 0.0474], ["Se", 0.6452, 0.5181, 0.9815], ["Se", 0.6444, 0.5177, 0.1112], ["Mo", 0.9776, 0.3541, 0.0476], ["Se", 0.6464, 0.0196, 0.9811], ["Se", 0.6432, 0.0184, 0.1123], ["Be", 0.7586, 0.6846, 0.4397], ["O", 0.6936, 0.3335, 0.7816], ["Be", 0.6583, 0.9262, 0.6748], ["O", 0.4467, 0.3553, 0.4877], ["Be", 0.5608, 0.4682, 0.3955], ["Be", 0.5448, 0.647, 0.6306], ["Be", 0.9081, 0.3848, 0.493], ["N", 0.2284, 0.5361, 0.3395], ["O", 0.1096, 0.6828, 0.2856], ["O", 0.3735, 0.6639, 0.4195], ["O", 0.6342, 0.784, 0.6645], ["O", 0.7236, 0.1821, 0.7148], ["Be", 0.3067, 0.0795, 0.313], ["O", 0.2984, 0.7646, 0.6421], ["O", 0.6395, 0.9988, 0.2871], ["N", 0.0088, 0.3721, 0.7057], ["Be", 0.3429, 0.9226, 0.6429], ["Be", 0.0454, 0.4961, 0.7451], ["Be", 0.3645, 0.0943, 0.6], ["Be", 0.4409, 0.195, 0.4928], ["O", 0.9046, 0.4829, 0.5344], ["O", 0.1192, 0.8978, 0.4398], ["Be", 0.84, 0.5424, 0.4501], ["O", 0.3324, 0.3923, 0.576], ["O", 0.9419, 0.1322, 0.6986], ["Ba", 0.0749, 0.2887, 0.8363], ["O", 0.4444, 0.2129, 0.3127], ["O", 0.9377, 0.5088, 0.6358], ["O", 0.3138, 0.4832, 0.7977], ["Be", 0.6287, 0.4045, 0.8164], ["O", 0.5824, 0.1616, 0.2277], ["O", 0.0488, 0.7621, 0.6705], ["O", 0.5976, 0.3532, 0.3979], ["Ba", 0.5079, 0.9404, 0.4337], ["Be", 0.9696, 0.4898, 0.4067], ["O", 0.0767, 0.2715, 0.3084], ["O", 0.8259, 0.396, 0.4432], ["Be", 0.7325, 0.0027, 0.3322], ["Be", 0.9322, 0.901, 0.662], ["Be", 0.9847, 0.0324, 0.725], ["Ba", 0.1519, 0.7093, 0.514], ["Be", 0.5557, 0.8638, 0.5745], ["O", 0.9559, 0.6295, 0.4131], ["Be", 0.0885, 0.3941, 0.3576], ["Be", 0.6678, 0.3342, 0.4481], ["Be", 0.8737, 0.2237, 0.7084], ["Be", 0.6612, 0.2798, 0.719], ["Be", 0.2878, 0.6269, 0.6334], ["O", 0.3911, 0.5799, 0.6488], ["O", 0.8662, 0.887, 0.6075], ["N", 0.6906, 0.2658, 0.3125], ["Be", 0.7353, 0.8488, 0.7564], ["Be", 0.1019, 0.376, 0.4578], ["O", 0.2132, 0.7605, 0.3912], ["O", 0.9928, 0.0476, 0.3778], ["O", 0.2123, 0.1534, 0.8621], ["O", 0.4707, 0.8168, 0.5242], ["Be", 0.1045, 0.167, 0.41], ["O", 0.5747, 0.4022, 0.2535], ["O", 0.0344, 0.8354, 0.3402], ["O", 0.2809, 0.9222, 0.7021], ["Be", 0.9724, 0.1755, 0.3555], ["Be", 0.6446, 0.1306, 0.2774], ["N", 0.7373, 0.5692, 0.4839], ["O", 0.674, 0.6167, 0.389], ["Be", 0.1334, 0.8183, 0.304], ["Be", 0.488, 0.2054, 0.6668], ["Be", 0.328, 0.324, 0.4435], ["N", 0.6618, 0.9794, 0.6139], ["Be", 0.6456, 0.7043, 0.3447], ["Be", 0.1722, 0.0267, 0.5611], ["Be", 0.5144, 0.7072, 0.5232], ["O", 0.2587, 0.4111, 0.4726], ["O", 0.6292, 0.3478, 0.672], ["O", 0.1021, 0.5175, 0.4395], ["Be", 0.1543, 0.9214, 0.6666], ["O", 0.3427, 0.1437, 0.5452], ["O", 0.7821, 0.8312, 0.8142], ["Be", 0.1828, 0.7527, 0.6895], ["O", 0.9533, 0.0403, 0.8825], ["Be", 0.1943, 0.2358, 0.3024], ["O", 0.8598, 0.8391, 0.445], ["Be", 0.9304, 0.8285, 0.5691], ["O", 0.4928, 0.5836, 0.4932], ["O", 0.9665, 0.4726, 0.7968], ["O", 0.2016, 0.3013, 0.6688], ["O", 0.6666, 0.9395, 0.7369], ["O", 0.6978, 0.4412, 0.5791], ["O", 0.5963, 0.7392, 0.5748], ["N", 0.5111, 0.0346, 0.7877], ["Be", 0.5903, 0.2784, 0.2652], ["Be", 0.8089, 0.5597, 0.541], ["Be", 0.5036, 0.8685, 0.2837], ["Be", 0.0405, 0.4646, 0.6529], ["O", 0.825, 0.1459, 0.3537], ["Be", 0.8411, 0.4165, 0.5915], ["O", 0.9121, 0.6885, 0.578], ["O", 0.4107, 0.4402, 0.3981], ["O", 0.696, 0.5536, 0.82], ["Be", 0.0705, 0.2785, 0.6927], ["O", 0.284, 0.9368, 0.3101], ["O", 0.6187, 0.678, 0.7521], ["O", 0.824, 0.2283, 0.8332], ["O", 0.6022, 0.2499, 0.4984], ["Be", 0.7146, 0.8533, 0.6102], ["Be", 0.1627, 0.5871, 0.2915], ["Be", 0.6905, 0.6763, 0.8041], ["N", 0.3276, 0.3773, 0.2894], ["O", 0.741, 0.2497, 0.5878], ["Ba", 0.5218, 0.5948, 0.2302], ["O", 0.1516, 0.6444, 0.7319], ["Be", 0.8299, 0.3475, 0.8027], ["O", 0.9381, 0.9639, 0.2806], ["Be", 0.6379, 0.1085, 0.6129], ["Be", 0.3937, 0.674, 0.3545], ["Be", 0.4394, 0.3351, 0.2838], ["O", 0.9558, 0.4114, 0.3536], ["O", 0.1832, 0.508, 0.2428], ["O", 0.2236, 0.1697, 0.4351], ["Be", 0.5756, 0.5017, 0.4927], ["O", 0.6335, 0.578, 0.6546], ["O", 0.0738, 0.2841, 0.4035], ["Ba", 0.8368, 0.5665, 0.3102], ["Be", 0.3834, 0.5428, 0.4418], ["Be", 0.6385, 0.0547, 0.7508], ["Be", 0.3083, 0.2458, 0.5799], ["O", 0.4911, 0.6308, 0.3299], ["Be", 0.6887, 0.7032, 0.6956], ["O", 0.4258, 0.8205, 0.3361], ["O", 0.9794, 0.3053, 0.4982], ["Be", 0.5371, 0.1941, 0.7882], ["Be", 0.3618, 0.4289, 0.5175], ["Be", 0.303, 0.8353, 0.3435], ["Be", 0.1911, 0.1596, 0.6494], ["Be", 0.3667, 0.0295, 0.7491], ["Be", 0.3762, 0.4813, 0.3405], ["Ba", 0.4064, 0.7225, 0.7482], ["Be", 0.6581, 0.4636, 0.6351], ["O", 0.229, 0.9506, 0.6077], ["O", 0.023, 0.0515, 0.7834], ["Be", 0.5757, 0.2667, 0.3484], ["Be", 0.0904, 0.0277, 0.887], ["O", 0.0453, 0.905, 0.848], ["O", 0.4531, 0.7932, 0.2316], ["Be", 0.2064, 0.4191, 0.2871], ["O", 0.0842, 0.0128, 0.6795], ["O", 0.2765, 0.0571, 0.7888], ["O", 0.359, 0.206, 0.641], ["O", 0.1629, 0.4931, 0.6164], ["Ba", 0.4351, 0.4013, 0.7242], ["O", 0.1852, 0.0999, 0.3112], ["O", 0.4833, 0.0758, 0.627], ["Ba", 0.9429, 0.1614, 0.5734], ["O", 0.7269, 0.7057, 0.2855], ["Be", 0.9644, 0.6538, 0.6291], ["Be", 0.0787, 0.7822, 0.3957], ["Be", 0.2691, 0.4313, 0.6243], ["Be", 0.8224, 0.2777, 0.3411], ["Be", 0.855, 0.9181, 0.3954], ["Be", 0.2456, 0.0439, 0.4394], ["O", 0.4859, 0.2778, 0.8252], ["Be", 0.8017, 0.8503, 0.3014], ["Be", 0.2203, 0.6198, 0.4007], ["Be", 0.9266, 0.9417, 0.8295], ["Be", 0.337, 0.1709, 0.8318], ["Ba", 0.9718, 0.7015, 0.7847], ["O", 0.8489, 0.8506, 0.7133], ["Be", 0.0448, 0.9806, 0.3292], ["O", 0.3875, 0.0761, 0.4504], ["Be", 0.6625, 0.3011, 0.5521], ["O", 0.0379, 0.9231, 0.5296], ["O", 0.1511, 0.1374, 0.5891], ["N", 0.7344, 0.8734, 0.3547], ["Be", 0.1391, 0.0307, 0.8084], ["O", 0.4817, 0.1771, 0.7275], ["Be", 0.0015, 0.8902, 0.4704], ["H", 0.1327, 0.4806, 0.2106], ["H", 0.513, 0.0976, 0.2052], ["H", 0.97, 0.9571, 0.2466], ["H", 0.3569, 0.7349, 0.2302], ["H", 0.736, 0.1538, 0.8407], ["H", 0.8822, 0.9982, 0.908], ["H", 0.3735, 0.4969, 0.8268], ["H", 0.4943, 0.9838, 0.8223]]}, "structure_after_r2scan": {"lattice_angstrom": [[11.46, 0.0, 0.0], [-5.73, 9.924, 0.0], [0.0, 0.0, 25.379]], "sites_fractional": [["Mo", 0.0905, 0.6794, 0.047], ["Se", 0.7564, 0.3441, 0.9812], ["Se", 0.7558, 0.345, 0.1131], ["Mo", 0.259, 0.0113, 0.0474], ["Se", 0.9236, 0.6781, 0.981], ["Se", 0.923, 0.6773, 0.1127], ["Mo", 0.0899, 0.1795, 0.0475], ["Se", 0.7557, 0.8441, 0.9817], ["Se", 0.7551, 0.8433, 0.1127], ["Mo", 0.256, 0.5107, 0.0467], ["Se", 0.9233, 0.1806, 0.9826], ["Se", 0.9228, 0.1785, 0.1133], ["Mo", 0.4234, 0.8449, 0.0468], ["Se", 0.0888, 0.5114, 0.9816], ["Se", 0.09, 0.5122, 0.1123], ["Mo", 0.422, 0.3432, 0.0463], ["Se", 0.0913, 0.011, 0.9838], ["Se", 0.0899, 0.0109, 0.1125], ["Mo", 0.5891, 0.6773, 0.0463], ["Se", 0.2554, 0.3443, 0.981], ["Se", 0.2572, 0.3454, 0.1128], ["Mo", 0.7566, 0.0115, 0.0474], ["Se", 0.4223, 0.6776, 0.981], ["Se", 0.4222, 0.6777, 0.1115], ["Mo", 0.5902, 0.1783, 0.0473], ["Se", 0.2574, 0.8451, 0.9813], ["Se", 0.2578, 0.8448, 0.1132], ["Mo", 0.7575, 0.5111, 0.0464], ["Se", 0.4241, 0.1774, 0.9812], ["Se", 0.4239, 0.1788, 0.1129], ["Mo", 0.9216, 0.8427, 0.0472], ["Se", 0.5896, 0.5102, 0.9807], ["Se", 0.5902, 0.5097, 0.1109], ["Mo", 0.9221, 0.3452, 0.0476], ["Se", 0.5907, 0.0119, 0.9815], ["Se", 0.5896, 0.0109, 0.1128], ["Be", 0.771, 0.6911, 0.4385], ["O", 0.701, 0.3365, 0.7843], ["Be", 0.6716, 0.9264, 0.6761], ["O", 0.4575, 0.3571, 0.4875], ["Be", 0.5736, 0.4729, 0.3942], ["Be", 0.5568, 0.6482, 0.6315], ["Be", 0.9175, 0.3852, 0.4925], ["N", 0.2411, 0.5389, 0.3394], ["O", 0.1218, 0.6816, 0.2818], ["O", 0.3862, 0.6693, 0.42], ["O", 0.6466, 0.7839, 0.666], ["O", 0.7371, 0.1849, 0.7189], ["Be", 0.321, 0.0794, 0.3088], ["O", 0.3125, 0.7668, 0.6458], ["O", 0.6531, 0.0029, 0.2834], ["N", 0.0221, 0.3772, 0.7076], ["Be", 0.3565, 0.9243, 0.6446], ["Be", 0.0551, 0.5007, 0.7473], ["Be", 0.3776, 0.0972, 0.6013], ["Be", 0.4524, 0.1979, 0.4931], ["O", 0.9169, 0.4854, 0.5334], ["O", 0.1306, 0.9023, 0.4382], ["Be", 0.8509, 0.5471, 0.4512], ["O", 0.3441, 0.3941, 0.5762], ["O", 0.9573, 0.1382, 0.7017], ["Ba", 0.0789, 0.286, 0.8301], ["O", 0.4577, 0.2143, 0.311], ["O", 0.9501, 0.5111, 0.6361], ["O", 0.3213, 0.4797, 0.7975], ["Be", 0.6331, 0.402, 0.8208], ["O", 0.5851, 0.159, 0.2248], ["O", 0.0601, 0.7658, 0.6706], ["O", 0.6098, 0.3562, 0.3961], ["Ba", 0.5265, 0.9485, 0.4346], ["Be", 0.9735, 0.4934, 0.4054], ["O", 0.0869, 0.2587, 0.2987], ["O", 0.8367, 0.3993, 0.4426], ["Be", 0.7486, 0.0084, 0.3286], ["Be", 0.9424, 0.8909, 0.6653], ["Be", 0.0126, 0.0495, 0.7252], ["Ba", 0.1612, 0.7227, 0.5078], ["Be", 0.5733, 0.8689, 0.5749], ["O", 0.9692, 0.6349, 0.4146], ["Be", 0.1024, 0.4228, 0.3708], ["Be", 0.6783, 0.3359, 0.4468], ["Be", 0.8868, 0.2284, 0.7109], ["Be", 0.6716, 0.2807, 0.7218], ["Be", 0.3008, 0.6297, 0.634], ["O", 0.4031, 0.5814, 0.6499], ["O", 0.881, 0.8873, 0.61], ["N", 0.7036, 0.2693, 0.3093], ["Be", 0.7446, 0.8439, 0.7571], ["Be", 0.1128, 0.3716, 0.457], ["O", 0.2262, 0.7655, 0.3911], ["O", 0.0101, 0.0507, 0.3721], ["O", 0.2184, 0.1507, 0.8656], ["O", 0.4873, 0.8227, 0.5247], ["Be", 0.1183, 0.17, 0.4051], ["O", 0.5832, 0.403, 0.2502], ["O", 0.0483, 0.8348, 0.3375], ["O", 0.2921, 0.9257, 0.7035], ["Be", 0.9927, 0.185, 0.3476], ["Be", 0.6588, 0.1354, 0.2738], ["N", 0.7489, 0.5762, 0.4841], ["O", 0.6881, 0.6213, 0.3873], ["Be", 0.1481, 0.8167, 0.3018], ["Be", 0.4994, 0.2051, 0.6689], ["Be", 0.3406, 0.3271, 0.4423], ["N", 0.6776, 0.9827, 0.6155], ["Be", 0.658, 0.7077, 0.3427], ["Be", 0.1838, 0.0275, 0.5619], ["Be", 0.5275, 0.7103, 0.5244], ["O", 0.2683, 0.4125, 0.4725], ["O", 0.6415, 0.3474, 0.6736], ["O", 0.1116, 0.5111, 0.432], ["Be", 0.1679, 0.925, 0.6673], ["O", 0.3562, 0.1464, 0.5461], ["O", 0.7886, 0.8285, 0.8155], ["Be", 0.1943, 0.7564, 0.6917], ["O", 0.9559, 0.0438, 0.8816], ["Be", 0.2057, 0.2309, 0.2946], ["O", 0.8728, 0.8474, 0.4431], ["Be", 0.9426, 0.8304, 0.5694], ["O", 0.502, 0.5857, 0.494], ["O", 0.9734, 0.4741, 0.7985], ["O", 0.2138, 0.3032, 0.6698], ["O", 0.6818, 0.9401, 0.7384], ["O", 0.7096, 0.4419, 0.5794], ["O", 0.6101, 0.7412, 0.5758], ["N", 0.5226, 0.0339, 0.7894], ["Be", 0.5967, 0.2783, 0.2632], ["Be", 0.8194, 0.563, 0.5412], ["Be", 0.5142, 0.8758, 0.283], ["Be", 0.053, 0.4681, 0.6541], ["O", 0.8437, 0.1531, 0.3486], ["Be", 0.8545, 0.4196, 0.591], ["O", 0.9246, 0.6903, 0.578], ["O", 0.4234, 0.4456, 0.3983], ["O", 0.6954, 0.5506, 0.826], ["Be", 0.085, 0.2855, 0.6937], ["O", 0.2993, 0.9366, 0.3079], ["O", 0.624, 0.6729, 0.7537], ["O", 0.8305, 0.2333, 0.8386], ["O", 0.6143, 0.253, 0.4978], ["Be", 0.7291, 0.8535, 0.6118], ["Be", 0.1728, 0.5846, 0.2902], ["Be", 0.6927, 0.6725, 0.8069], ["N", 0.3397, 0.3793, 0.2892], ["O", 0.7538, 0.2512, 0.5873], ["Ba", 0.5167, 0.5948, 0.2311], ["O", 0.1598, 0.6496, 0.7349], ["Be", 0.8366, 0.3507, 0.8062], ["O", 0.9485, 0.9569, 0.2751], ["Be", 0.6509, 0.1105, 0.6135], ["Be", 0.4097, 0.6804, 0.3546], ["Be", 0.4513, 0.3376, 0.2825], ["O", 0.9649, 0.42, 0.3517], ["O", 0.1877, 0.4993, 0.2424], ["O", 0.2361, 0.1736, 0.4324], ["Be", 0.5866, 0.5052, 0.4934], ["O", 0.6419, 0.5748, 0.6552], ["O", 0.0884, 0.2879, 0.3992], ["Ba", 0.8469, 0.5707, 0.3073], ["Be", 0.3952, 0.5467, 0.442], ["Be", 0.6516, 0.054, 0.7533], ["Be", 0.3197, 0.2477, 0.58], ["O", 0.5023, 0.6338, 0.3297], ["Be", 0.7001, 0.7, 0.6969], ["O", 0.4436, 0.8283, 0.3372], ["O", 0.9895, 0.3055, 0.4964], ["Be", 0.5461, 0.193, 0.7913], ["Be", 0.3724, 0.4305, 0.5176], ["Be", 0.3208, 0.843, 0.3447], ["Be", 0.2033, 0.1621, 0.6499], ["Be", 0.377, 0.0294, 0.7514], ["Be", 0.3844, 0.4836, 0.3404], ["Ba", 0.4166, 0.7224, 0.7487], ["Be", 0.6689, 0.4621, 0.6357], ["O", 0.2419, 0.9534, 0.6088], ["O", 0.0344, 0.0482, 0.784], ["Be", 0.5891, 0.269, 0.3466], ["Be", 0.0905, 0.0281, 0.8882], ["O", 0.0483, 0.9032, 0.8509], ["O", 0.4533, 0.802, 0.2309], ["Be", 0.2078, 0.4104, 0.2892], ["O", 0.0956, 0.0146, 0.6816], ["O", 0.285, 0.0523, 0.7925], ["O", 0.3712, 0.2076, 0.6426], ["O", 0.175, 0.4947, 0.6179], ["Ba", 0.448, 0.4035, 0.7245], ["O", 0.1984, 0.0951, 0.302], ["O", 0.4962, 0.0777, 0.6288], ["Ba", 0.9543, 0.1641, 0.5743], ["O", 0.7317, 0.7049, 0.2818], ["Be", 0.9776, 0.6566, 0.6288], ["Be", 0.09, 0.7871, 0.3938], ["Be", 0.2816, 0.4337, 0.625], ["Be", 0.8375, 0.283, 0.3373], ["Be", 0.8716, 0.9241, 0.3913], ["Be", 0.2577, 0.0483, 0.4377], ["O", 0.4934, 0.272, 0.8304], ["Be", 0.8102, 0.8503, 0.2968], ["Be", 0.2367, 0.628, 0.3992], ["Be", 0.9322, 0.9395, 0.8299], ["Be", 0.3439, 0.1669, 0.8356], ["Ba", 0.9702, 0.7009, 0.7817], ["O", 0.8533, 0.8276, 0.7145], ["Be", 0.058, 0.9804, 0.3235], ["O", 0.3979, 0.077, 0.4508], ["Be", 0.6743, 0.3022, 0.5519], ["O", 0.0512, 0.9236, 0.5291], ["O", 0.1629, 0.1386, 0.5899], ["N", 0.7494, 0.8773, 0.351], ["Be", 0.1473, 0.025, 0.8113], ["O", 0.4907, 0.1789, 0.7304], ["Be", 0.0132, 0.8963, 0.4692], ["H", 0.1157, 0.4548, 0.2175], ["H", 0.5028, 0.0816, 0.2135], ["H", 0.9778, 0.9443, 0.2413], ["H", 0.3562, 0.7526, 0.2304], ["H", 0.7427, 0.1565, 0.8445], ["H", 0.8801, 0.0013, 0.9051], ["H", 0.3803, 0.489, 0.8264], ["H", 0.503, 0.9812, 0.8238]]}, "definitions": "The barrier for holes is the channel's valence edge less the insulator's, and that for electrons is the insulator's conduction edge less the channel's. By our own rule, the glass's valence edge passes over one filled level for every 20 anions, which in oxides usually puts it 0.2 to 0.7 eV under the highest, and with nitrogen can put it further. Its conduction edge passes over up to as many empty levels that are spread over fewer than ten atoms.", "run_times": ["r²SCAN and HSE06 on the channel in our DFT code, 2 runs (3 to 12 atoms): 10 to 58 s each on 16 vCPUs (AMD EPYC).", "melt, quench and vibrations of the glass with PET-MAD, 6 runs (143 atoms): 3,518 to 4,256 s each on 4 vCPUs (AMD EPYC).", "r²SCAN relaxation of the glass in our DFT code, 6 runs (143 atoms): 93 to 557 s each on 16 vCPUs (AMD EPYC, Intel Xeon).", "levels of the glass in our DFT code, once with HSE06 and twice with dielectric-dependent PBE0, 6 runs (143 atoms): 152 to 284 s each on 16 vCPUs (AMD EPYC, Intel Xeon).", "melt and quench of the film with PET-MAD, 16 runs (184 atoms): 2,862 to 7,077 s each on 4 vCPUs (AMD EPYC).", "relaxation of the sheet on the film with PET-MAD and D3, 16 runs (220 atoms): 398 to 995 s each on 4 vCPUs (AMD EPYC, Intel Xeon).", "r²SCAN+rVV10 relaxation of the stack in our DFT code, 16 runs (220 atoms): 69 to 180 s each on 16 vCPUs (AMD EPYC, Intel Xeon)."]}